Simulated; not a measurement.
{"formula": "K3Hg2", "space_group": "Immm", "property": "electric field gradients and quadrupole couplings", "method": {"name": "r²SCAN", "program": "dft", "known_error": "These runs use's own PAW data, which differ from the ground state's."}, "notes": ["The gradients are for atoms at rest. Vzz is the tensor's principal value of largest size. A coupling is the size of eQVzz/h, for the isotope's tabulated quadrupole moment Q (Stone, IAEA, INDC(NDS)-0833, 2021). A site's number counts its element's sites in the structure's order.", "Spin–orbit coupling is left out, which can move the gradients at and beside Hg. In our tests it moved some heavy elements' by next to nothing, and Bi's in Bi₂Se₃ by over half.", "We haven't compared a gradient at Hg with measurement, so the known error doesn't cover it."], "caution": "The crystal's structure or ground state is in some doubt; see the notes after the results.", "values": {"sites": {"K1": {"Vzz_1e21_V_per_m2": 1.52, "asymmetry": 0.05, "isotope": "39K", "quadrupole_coupling_size_MHz": 2.22, "highest_NQR_line_MHz": 1.11}, "K2": {"Vzz_1e21_V_per_m2": 0.46, "asymmetry": 0.63, "isotope": "39K", "quadrupole_coupling_size_MHz": 0.677, "highest_NQR_line_MHz": 0.36}, "Hg": {"Vzz_1e21_V_per_m2": 7.46, "asymmetry": 0.59, "Vzz_axis": "along a", "isotope": "201Hg", "quadrupole_coupling_size_MHz": 69.8, "highest_NQR_line_MHz": 36.9}}}, "structure": {"cell": {"a": 5.379, "b": 7.58, "c": 10.286}, "sites": [["K", "2a", 0, 0, 0], ["K", "4j", 0.5, 0, 0.2928], ["Hg", "4h", 0, 0.1904, 0.5]], "relaxed_in": "r²SCAN", "starting_structure": "a calculated one from the Alexandria database"}, "ground_state": {"method": "r²SCAN", "program": "dft", "energy_above_hull_meV_per_atom": 20, "magnetic_order": "none"}, "notes_on_the_results": {"notes": ["At K1 and K2, a coarser mesh of k-points may change the gradient by up to a quarter, or by 0.04 × 10²¹ V/m² where it is small.", "The remaining notes are on the crystal's structure and ground state.", "Learned potentials relaxed some other structures of this formula and put them higher, and DFT didn't calculate them, so one may still be lower."]}, "run_times": {"this_property": ["r²SCAN single point with electric field gradients (5 atoms, 2,025 k-points): 48 s on 4 vCPUs (Intel Xeon).", "r²SCAN single point with electric field gradients on a coarser k-mesh as a check (5 atoms, 1,008 k-points): 27 s on 4 vCPUs (Intel Xeon).", "Together these used 5.0 vCPU-minutes."]}}